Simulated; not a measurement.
{"formula": "ZnO", "crystal": "ZnO", "space_group": "P6_3mc", "property": "how much a point defect lowers the lattice thermal conductivity", "of": {"defect": "H between the atoms", "charge": 1, "unpaired_electrons": 0, "masses_amu": {"H": 1.0}, "1e20_per_cm3_as_percent_of_the_atoms": 0.12}, "series": ["Defects between the atoms in ZnO, at a charge of +1, as scatterers of heat", "H between the atoms in ZnO, at each charge, as a scatterer of heat", "H between the atoms in different crystals, at a charge of +1, as a scatterer of heat"], "method": {"programs": "VASP 6.6.1 for the forces, phono3py 4.13 for three-phonon scattering and the Boltzmann equation, FourPhonon 1.3 for four-phonon scattering, and our own scripts for the sum over the three lowest branches, isotope scattering (by Tamura's formula), relaxations, force constants and T-matrix", "steps": ["The defect's spin and starting structure were taken from a separate search of ours in VASP, among several structures. By that search's energies in r²SCAN, set against HSE06's band edges, this is its stable charge for Fermi levels from 0 to 2.51 eV above the valence-band top, in a gap of 2.54 eV.", "It was relaxed in r²SCAN in supercells of 72 and 192 sites, and from r²SCAN's structure in HSE06 and in PBEsol in 72, each at that method's own lattice constants, in a uniform background charge. Since one k-point can distort a defect in the small supercell, r²SCAN relaxed it there with 3 symmetric ones, and the force that one alone then leaves was taken out of the other two methods' relaxations. Its distances and stretching constants are given for the large supercell in r²SCAN, and for the small one in the other two.", "In each of those, force constants were calculated for the guest and its first neighbours, and for any far-moved or spin-bearing atoms and their neighbours, by moves of ±0.02 Å, with symmetry used for equivalent atoms. In r²SCAN's small supercell that was done for the nearest 18 atoms, out to about the second neighbours, and every method takes the outer ones' part from there. HSE06 and PBEsol take the change from the small supercell to the large one from r²SCAN. Further out, to about 9 Å, the change in the force constants comes from the defect's strain and the pure crystal's third-order constants.", "Each phonon's rate of scattering is the T-matrix's, which holds to all orders for one defect in an endless crystal (after Mingo and others, 2010). It's averaged over the defect's orientations, multiplied by the concentration, and added to the phonon's other rates. A rate that is given for a frequency is a weighted mean over the phonons within about 12% of it, each scaled to it as the fourth power (or within about 20% and as the square, for the pure crystal's). So near a sharp resonance it can be far from the rate at that very frequency. Mass and bonds interfere, so their separate parts don't add up to the whole. A resonance here is a frequency at which one scattering channel's phase shift rises through an odd multiple of π/2, where that channel scatters as strongly as it can. It may be sharp or very broad, and is counted only if the shift goes on by at least 0.1π before it falls back. The shifts are found with the crystal's spectrum smoothed over about 0.2% of its highest frequency, so a resonance that needs a sharper feature of that spectrum, such as a flat band's edge, isn't counted. In 200 tests on coarser grids of frequencies and wavevectors, 96% gave the same result within 3%. In the others the lowest resonance moved by up to 60%, or was found on only one grid.", "The pure crystal was relaxed in each method, at 0 K and with no thermal expansion. HSE06's was relaxed in r²SCAN with the hybrid's change in the forces and stress added, as found in a supercell of 72 atoms.", "Its harmonic force constants come from moving each atom by ±0.02 Å, in r²SCAN in a supercell of 192 atoms. HSE06's and PBEsol's are those, plus the method's own difference from r²SCAN in 72 atoms. Each supercell has one k-point, away from Γ, and a cutoff of 420 eV. The dipoles' long-range part has VASP's Born charges in PBEsol, and the electronic permittivity in r²SCAN from our DFT code. It's multiplied by 1.09 in HSE06 and 0.88 in PBEsol, as fitted to their distant force constants.", "Its third- and fourth-order constants were fitted to the forces in small, randomly shaken supercells, in r²SCAN and in PBEsol. HSE06 has no fit of its own. It takes r²SCAN's, with the third order multiplied by 0.94, the ratio of the two methods' cubic forces in one shaken supercell.", "The conductivity is the lattice's alone, with three-phonon, four-phonon and natural isotope scattering, and is a mean over directions unless one is named. Relaxation times were summed over a mesh of 10,625 wavevectors, except in the three lowest branches, which our own script summed over 6,000 distinct ones that crowd towards Γ. There the three- and four-phonon rates are interpolated, with the three-phonon ones near Γ calculated on meshes two and four times as fine. For longer waves than were calculated, both are taken to fall as the square of the frequency. What the full solution of the Boltzmann equation adds to the relaxation times' result was taken from a mesh of 2,025 wavevectors, and the tunnelling between branches was added."], "known_error": "This method missed our pass mark against measurements at 300 K. For 11 impurities that give few free carriers, r²SCAN's added thermal resistivity is typically off by a factor of 1.6, either way, where the mark was 1.5. The worst three are off by 2.5 to 3, and the conductivity itself typically by 22%. Of 21 pairs of their samples that differ clearly, 15 are in the right order. A twelfth impurity gave no result. No oxide or interstitial is in that check. It's much worse for dopants that give free carriers. For five in Si, 3C-SiC and GaN, the measured added resistivity is typically four times r²SCAN's, and can be far more, probably because the carriers' own scattering is left out. So these values aren't those of a crystal with that many free carriers. The change in the force constants is cut off beyond the nearest atoms, in every method alike. Against r²SCAN's own forces for a frozen sound wave, on ten dopants, that put the bonds' part of the scattering off by about 10% in the middle of the acoustic band, and by a typical factor of 1.5 (2.7 at worst) at the lowest frequencies tested, either way. Against published calculations of 12 defects, r²SCAN's added resistivity is within 40% for nine. For three shallow dopants it's about two to four times smaller than theirs, which we haven't explained."}, "results": {"r²SCAN": {"mean_conductivity_at_300_K_without_free_carriers_W_per_m_K": {"pure": 45.6, "1e17 per cm³": 45.5, "1e18 per cm³": 44.8, "1e19 per cm³": 40.1, "1e20 per cm³": 25.9, "1e21 per cm³": 9.21}, "defects_per_cm3_that_lower_it_by": {"a tenth": 7.7e+18, "half": 1.4e+20}, "with_1e20_defects_per_cm3": {"fall_at_300_K_percent": 43, "added_thermal_resistivity_at_300_K_m_K_per_kW": 17, "conductivity_at_300_K_with_part_of_the_scattering_W_per_m_K": {"the change of the bonds alone, as if the guest had no mass": 25.9}, "other_conductivities_W_per_m_K": {"across c, at 300 K": {"pure": 44.1, "with_defects": 25.0}, "along c, at 300 K": {"pure": 48.6, "with_defects": 27.6}, "at 200 K": {"pure": 77.9, "with_defects": 35.4}, "at 400 K": {"pure": 31.5, "with_defects": 20.2}, "at 600 K": {"pure": 18.9, "with_defects": 13.8}, "with boundaries that limit free paths to 20 nm, at 300 K": {"pure": 11.0, "with_defects": 8.95}, "with boundaries that limit free paths to 100 nm, at 300 K": {"pure": 22.2, "with_defects": 15.1}, "with boundaries that limit free paths to 1000 nm, at 300 K": {"pure": 36.3, "with_defects": 21.0}}, "below_which_half_of_the_heat_is_carried_by_relaxation_times_at_300_K": {"frequency_THz": {"pure": 2.4}, "free_path_nm": {"pure": 98}}, "mean_scattering_rates_of_phonons_at_300_K_per_ns": {"1.5 THz": {"by_the_defects": 160, "by_their_bonds_alone": 150, "in_the_pure_crystal": 14}, "2 THz": {"by_the_defects": 69, "by_their_bonds_alone": 74, "in_the_pure_crystal": 22}, "3 THz": {"by_the_defects": 56, "by_their_bonds_alone": 56, "in_the_pure_crystal": 72}, "4 THz": {"by_the_defects": 53, "by_their_bonds_alone": 53, "in_the_pure_crystal": 120}}}, "lowest_resonance": {"frequency_THz": 1.6}, "the_guest's_neighbours": [{"to": "1 O", "distance_Å": 0.97, "stretching_constant_eV_per_Å2": 46.8}, {"to": "1 Zn", "distance_Å": 2.07, "stretching_constant_eV_per_Å2": 0.7}, {"to": "3 Zn", "distance_Å": 2.47, "stretching_constant_eV_per_Å2": 1.0}], "principal_stiffnesses_against_moving_that_atom_alone_eV_per_Å2": {"H": [1.2, 1.2, 48.6]}}, "HSE06": {"mean_conductivity_at_300_K_without_free_carriers_W_per_m_K": {"pure": 51.5, "1e17 per cm³": 51.4, "1e18 per cm³": 50.5, "1e19 per cm³": 45.0, "1e20 per cm³": 29.1, "1e21 per cm³": 11.1}, "defects_per_cm3_that_lower_it_by": {"a tenth": 7.1e+18, "half": 1.4e+20}, "with_1e20_defects_per_cm3": {"fall_at_300_K_percent": 44, "added_thermal_resistivity_at_300_K_m_K_per_kW": 15, "conductivity_at_300_K_with_part_of_the_scattering_W_per_m_K": {"the change of the bonds alone, as if the guest had no mass": 29.1}, "other_conductivities_W_per_m_K": {"across c, at 300 K": {"pure": 50.4, "with_defects": 28.8}, "along c, at 300 K": {"pure": 53.7, "with_defects": 29.6}, "at 200 K": {"pure": 88.8, "with_defects": 40.7}, "at 400 K": {"pure": 35.4, "with_defects": 22.5}, "at 600 K": {"pure": 21.1, "with_defects": 15.3}, "with boundaries that limit free paths to 20 nm, at 300 K": {"pure": 11.0, "with_defects": 8.89}, "with boundaries that limit free paths to 100 nm, at 300 K": {"pure": 22.6, "with_defects": 15.2}, "with boundaries that limit free paths to 1000 nm, at 300 K": {"pure": 39.1, "with_defects": 22.1}}, "below_which_half_of_the_heat_is_carried_by_relaxation_times_at_300_K": {"frequency_THz": {"pure": 2.3}, "free_path_nm": {"pure": 140}}, "mean_scattering_rates_of_phonons_at_300_K_per_ns": {"1.5 THz": {"by_the_defects": 61, "by_their_bonds_alone": 55, "in_the_pure_crystal": 11}, "2 THz": {"by_the_defects": 120, "by_their_bonds_alone": 130, "in_the_pure_crystal": 18}, "3 THz": {"by_the_defects": 59, "by_their_bonds_alone": 59, "in_the_pure_crystal": 66}, "4 THz": {"by_the_defects": 57, "by_their_bonds_alone": 56, "in_the_pure_crystal": 130}}}, "lowest_resonance": {"frequency_THz": 1.8}, "the_guest's_neighbours": [{"to": "1 O", "distance_Å": 0.96, "stretching_constant_eV_per_Å2": 50.9}, {"to": "1 Zn", "distance_Å": 2.11, "stretching_constant_eV_per_Å2": 1.0}, {"to": "3 Zn", "distance_Å": 2.47, "stretching_constant_eV_per_Å2": 1.0}], "principal_stiffnesses_against_moving_that_atom_alone_eV_per_Å2": {"H": [1.2, 1.2, 52.7]}}, "PBEsol": {"mean_conductivity_at_300_K_without_free_carriers_W_per_m_K": {"pure": 44.0, "1e17 per cm³": 43.9, "1e18 per cm³": 43.2, "1e19 per cm³": 38.7, "1e20 per cm³": 25.2, "1e21 per cm³": 9.33}, "defects_per_cm3_that_lower_it_by": {"a tenth": 7.7e+18, "half": 1.5e+20}, "with_1e20_defects_per_cm3": {"fall_at_300_K_percent": 43, "added_thermal_resistivity_at_300_K_m_K_per_kW": 17, "conductivity_at_300_K_with_part_of_the_scattering_W_per_m_K": {"the change of the bonds alone, as if the guest had no mass": 25.3}, "other_conductivities_W_per_m_K": {"across c, at 300 K": {"pure": 42.8, "with_defects": 24.6}, "along c, at 300 K": {"pure": 46.3, "with_defects": 26.6}, "at 200 K": {"pure": 75.2, "with_defects": 34.9}, "at 400 K": {"pure": 30.4, "with_defects": 19.6}, "at 600 K": {"pure": 17.9, "with_defects": 13.2}, "with boundaries that limit free paths to 20 nm, at 300 K": {"pure": 10.4, "with_defects": 8.42}, "with boundaries that limit free paths to 100 nm, at 300 K": {"pure": 20.8, "with_defects": 14.3}, "with boundaries that limit free paths to 1000 nm, at 300 K": {"pure": 34.5, "with_defects": 20.2}}, "below_which_half_of_the_heat_is_carried_by_relaxation_times_at_300_K": {"frequency_THz": {"pure": 2.2}, "free_path_nm": {"pure": 110}}, "mean_scattering_rates_of_phonons_at_300_K_per_ns": {"1.5 THz": {"by_the_defects": 130, "by_their_bonds_alone": 120, "in_the_pure_crystal": 13}, "2 THz": {"by_the_defects": 70, "by_their_bonds_alone": 75, "in_the_pure_crystal": 22}, "3 THz": {"by_the_defects": 54, "by_their_bonds_alone": 54, "in_the_pure_crystal": 77}, "4 THz": {"by_the_defects": 49, "by_their_bonds_alone": 48, "in_the_pure_crystal": 120}}}, "lowest_resonance": {"frequency_THz": 1.6}, "the_guest's_neighbours": [{"to": "1 O", "distance_Å": 0.98, "stretching_constant_eV_per_Å2": 43.0}, {"to": "1 Zn", "distance_Å": 2.05, "stretching_constant_eV_per_Å2": 0.6}, {"to": "3 Zn", "distance_Å": 2.47, "stretching_constant_eV_per_Å2": 1.0}], "principal_stiffnesses_against_moving_that_atom_alone_eV_per_Å2": {"H": [1.2, 1.2, 44.6]}}}, "agreement": "At 300 K, 1e20 of these defects per cm³ lower the mean conductivity by 43% in r²SCAN, 44% in HSE06 and 43% in PBEsol. So the methods agree closely on the added resistivity, whose largest value is 1.12 times the smallest. The lowest resonance is at 1.6 THz in r²SCAN, 1.8 THz in HSE06 and 1.6 THz in PBEsol.", "structure": {"host": {"cell_in_Å": {"r²SCAN": {"a": 3.241, "c": 5.22}, "HSE06": {"a": 3.255, "c": 5.244}, "PBEsol": {"a": 3.236, "c": 5.225}}, "sites_in_r²SCAN": [["Zn", "2b", 0.3333, 0.6667, -0.0003], ["O", "2b", 0.3333, 0.6667, 0.3793]], "starting_structure": "a measured one from the Crystallography Open Database"}, "the_guest's_place_in_r²SCAN_as_fractions_of_the_cell": [0.334, 0.668, 0.236], "nearby_atoms_in_r²SCAN_in_Å_from_the_guest_with_x_along_a_and_y_in_the_plane_of_a_and_b": [["H", 0.0, 0.0, 0.0], ["O", 0.0, 0.0, 0.97], ["Zn", 0.0, 0.0, -2.07], ["Zn", 0.0, 1.99, 1.47], ["Zn", 1.73, -1.0, 1.47], ["Zn", -1.72, -1.0, 1.47], ["O", 1.65, -0.96, -1.91], ["O", 0.0, 1.9, -1.91], ["O", -1.65, -0.96, -1.91], ["O", -1.62, 2.8, 0.75], ["O", 1.62, -2.81, 0.75], ["O", 3.24, 0.0, 0.75], ["O", 1.62, 2.8, 0.75], ["O", -3.24, 0.0, 0.75], ["O", -1.62, -2.81, 0.75], ["Zn", -1.63, 2.81, -1.23], ["Zn", 1.63, 2.81, -1.23], ["Zn", -3.25, 0.0, -1.23], ["Zn", -1.62, -2.82, -1.23], ["Zn", 1.62, -2.82, -1.23], ["Zn", 3.25, 0.0, -1.23]]}, "notes": {"on all the methods": ["These values are for this defect alone, spread at random, with no clusters or precipitates. The higher concentrations may be far more than the crystal can dissolve.", "A charged defect comes with free carriers or with other defects that balance its charge, and their own scattering is left out, as is any heat that carriers conduct. For a shallow dopant, the free carriers can scatter more than the dopant does.", "The charge's pull on the ions is included only within the supercell. In 16 tests in r²SCAN, carrying it on to 11 Å by Coulomb's law typically raised the added resistivity by about 10% (from −4 to +21%), so it's probably a little low here, unless other charges screen that pull. The rates at the lowest frequencies typically rose by half, and at most nearly threefold, while some others fell. In 56 more tests it moved the lowest resonance by over 10% in about a tenth, and at most by a factor of two.", "In r²SCAN the defect has less symmetry in the small supercell than in the large one. So where HSE06 and PBEsol split neighbours or stiffnesses that are alike in r²SCAN, that's probably their small supercell's doing.", "Spin–orbit coupling is left out.", "In r²SCAN, the added resistivity at 1e20 per cm³ changes by 4% without the finest mesh of wavevectors, by relaxation times, and by 0.11% if the second neighbours' own force constants come from the strain alone.", "The pure crystal's own force constants and scattering rates were calculated once beforehand, in 715 core-hours, which the runs below leave out.", "VASP prints its BRMIX warning once in a charged cell's first, rough run, since that starts from neutral atoms' density. That one is harmless."], "on r²SCAN": ["The guest is held so loosely that it would move by 0.31 Å (root mean square) along its softest direction at 300 K, against 0.09 Å in the pure crystal. Harmonic force constants describe that poorly, so these values are rough."], "on HSE06": ["The guest is held so loosely that it would move by 0.29 Å (root mean square) along its softest direction at 300 K, against 0.09 Å in the pure crystal. Harmonic force constants describe that poorly, so these values are rough."], "on PBEsol": ["The guest is held so loosely that it would move by 0.29 Å (root mean square) along its softest direction at 300 K, against 0.09 Å in the pure crystal. Harmonic force constants describe that poorly, so these values are rough.", "Left free, it lost some of the symmetry of r²SCAN's structure in the small supercell, but gained under 1 meV by that. The single k-point lacks that symmetry too and is the likely cause, so it was relaxed again with the symmetry held, and that is the structure used."]}, "run_times": ["r²SCAN relaxation in VASP, 4 runs (73 to 193 atoms): 1,168 to 3,062 s each on 32 vCPUs (AMD EPYC).", "r²SCAN relaxation in VASP (73 atoms): 170 s on 16 vCPUs (AMD EPYC).", "r²SCAN force constants in VASP, 5 runs (73 atoms): 1,704 to 3,415 s each on 16 vCPUs (AMD EPYC, Intel Xeon).", "the change in the force constants, and the supercell's stability, 12 runs: 1 to 3 s each on 4 vCPUs (AMD EPYC, Intel Xeon).", "r²SCAN force constants in VASP, 6 runs (193 atoms): 2,997 to 6,840 s each on 32 vCPUs (AMD EPYC).", "the T-matrix, and the Boltzmann equation in phono3py, 3 runs: 155 to 612 s each on 16 vCPUs (AMD EPYC).", "the scattering's phase shifts, for any resonances, 3 runs: 80 to 86 s each on 16 vCPUs (AMD EPYC).", "HSE06 relaxation in VASP (73 atoms): 697 s on 32 vCPUs (Intel Xeon).", "HSE06 force constants in VASP, 10 runs (73 atoms): 1,181 to 2,146 s each on 32 vCPUs (AMD EPYC, Intel Xeon).", "PBEsol relaxation in VASP, 2 runs (73 atoms): 219 to 322 s each on 16 vCPUs (AMD EPYC).", "PBEsol force constants in VASP (73 atoms): 2,763 s on 16 vCPUs (AMD EPYC)."]}